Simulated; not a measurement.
{"formula": "CaFeZr2N4", "space_group": "Cmcm", "property": "band gap", "method": {"name": "HSE06, without phonons or spin–orbit coupling", "program": "dft", "known_error": "In our tests HSE06 left no gap in two magnets that are measured to have one of about 1 eV or more."}, "notes": ["The calculation keeps the crystal's symmetry, so it could miss a gap that needs orbitals or charges to order, or atoms to pair.", "The remaining notes are on the crystal's structure and ground state.", "r²SCAN can give a metal moments that are too large, or that the real one lacks, and can choose the wrong order."], "caution": "The crystal's structure or ground state is in some doubt; see the notes after the results.", "values": {"band_gap_eV": 0.0}, "structure": {"cell": {"a": 3.249, "b": 11.044, "c": 11.209}, "sites": [["Ca", "4c", 0, 0.1017, 0.25], ["Fe", "4c", 0, 0.8349, 0.25], ["Zr", "8f", 0, 0.3683, 0.0477], ["N", "4a", 0, 0, 0], ["N", "4c", 0, 0.4319, 0.25], ["N", "8f", 0, 0.2645, 0.612]], "relaxed_in": "r²SCAN", "starting_structure": "a calculated one from the Alexandria database"}, "ground_state": {"method": "r²SCAN", "program": "dft", "energy_above_hull_meV_per_atom": 48, "band_gap_eV": 0.0, "magnetic_order": "antiferromagnetic"}, "notes_on_the_results": {"notes": ["The remaining notes are on the crystal's structure and ground state.", "In its magnetic order, a distortion shifts atoms by up to 0.03 Å, which is averaged out in the structure that is given.", "Without a U, r²SCAN may turn an insulating nitride with moments into a metal: in our tests HSE06 opened a gap of over 0.3 eV in 12 of 40 such metals."]}, "run_times": {"this_property": ["HSE06 single point with band energies, 2 runs (32 atoms, 40 k-points, bands at 11 k-points, spin-polarised): 1.8 to 3.7 min each on 32 vCPUs.", "PBEsol+U single point, 2 runs (32 atoms, 8 k-points, spin-polarised): 13 to 25 s each on 4 vCPUs (AMD EPYC).", "PBEsol+U search for the lowest filling of the orbitals (32 atoms, 8 k-points, spin-polarised, light settings): 2.1 min on 4 vCPUs (AMD EPYC).", "Together these used 3.1 vCPU-hours."]}}